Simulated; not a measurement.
{"material": "amorphous SiO₂/largely crystalline HfO₂ with an oxide layer of 75% Te and 25% La", "family": "dipole layers between amorphous silica and largely crystalline hafnia", "design": {"dopant": "Te", "codopant": "La", "share": 25}, "added_cations_1e14_per_cm2": {"La": 1.81, "Te": 5.44}, "method": "Learned potentials made this structure. NEP89 quenched the two films, and PET-MAD relaxed them, and then, with every mass set to 25 u, melted the middle of the stack at 5000 K, held it at 3200 K for 4.5 ps, cooled it to 1400 K in 9 ps and then to 100 K, and relaxed it. r²SCAN at 500 eV (PAW, Γ point, dipole correction) then relaxed it for up to 12 steps, towards 0.12 eV/Å. Atoms tagged 0 stayed where the potentials put them, and those tagged 2 moved as one body. The undoped stacks' and crystalline oxides' values were calculated beforehand in the DFT code, with the same PAW files. A threshold shift is the vacuum step of a blank, which is the same stack with a layer of HfO₂, less this stack's.", "check_against_measurements": "This method missed its check: for six elements, differences between mean shifts were 0.32 V off, where 0.25 was allowed and predicting no change gives 0.44. That supports a large change's direction, and not its size. The other quantities are unchecked. No measured shift was compared for Te.", "limits": "There is no silicon channel, gate metal or fixed charge, and the layer was put at the interface by hand. The potentials have no explicit long-range electrostatics. PET-MAD's energies favour large dipoles more than r²SCAN's do, so it probably exaggerates differences between layers. The slab's free faces can set its gap. The melt's height is fixed by an assumed volume for each oxide, which the added thickness mostly repeats.", "note": "This is one small glass. Its step scatters from glass to glass by 0.6 to 1.2 V, depending on the layer, so only the mean of many is a prediction. A state's shares are as the DFT code divides it among the atoms, and another division would give other shares.", "zero_of_the_shifts": "The blank only adds HfO₂ to HfO₂, which should shift nothing, yet its vacuum step lies 0.26 ± 0.05 V from that of the stack with no layer, for an unknown cause. So the zero of these shifts is unsure by about that much, and those from the blank were mostly more negative than the measured ones.", "threshold_shift_of_all_cells_V": {"mean": -0.716, "standard_error": 0.081, "cells": 128, "mean_from_the_stack_with_no_layer": -0.451}, "r2SCAN": {"vacuum_step_hafnia_less_silica_eV": 0.803, "slab_gap_eV": 1.85, "highest_filled_state_shares": {"O": 0.95, "Si": 0.0, "Hf": 0.05, "Te": 0.0, "La": 0.0}, "lowest_empty_state_shares": {"O": 0.43, "Si": 0.04, "Hf": 0.0, "Te": 0.52, "La": 0.0}, "threshold_shift_V": -2.225, "largest_force_left_eV_per_angstrom": 0.1, "dopants": {"La": {"effective_coordination_number": 5.26, "oxygen_bond_angstrom": 2.383, "share_of_its_oxygens_on_Si": 0.08, "share_of_its_oxygens_on_Hf": 0.58}, "Te": {"effective_coordination_number": 3.05, "oxygen_bond_angstrom": 1.917, "share_of_its_oxygens_on_Si": 0.24, "share_of_its_oxygens_on_Hf": 0.41}}, "Si_O_Si_bridges": 45, "oxygens_on_one_Si": 6, "O_O_bonds": 0}, "structure_from_the_learned_potentials": {"cell_angstrom": [10.5, 10.5, 30.0], "elements": "O O Si O O O O O O Si Si O Si Si Si O O O Si O O O Si O O O Si Si O O Si O O O Si O Si O O Si O O O O O Si O Si O Si Si O O Si Si Si O O O O O Si O O O O Si Si O O O O Hf Hf O Hf O O Hf O Hf O O Hf Hf O Hf O Hf O O O O O O Hf O O O O O Hf O Hf O O Hf Hf O O Hf O O O O O O O O O Hf O O O O Hf O O Hf Hf Hf O O Hf O Hf Hf O O O O O Hf O Te O O O O O Te O O O O La O Te Te O O O Te O La O Te", "tags": "10000100011111010100010000011110100100011101110110011100100100010010101011121212111122212122221111112211112121212221212212112212111122222222112211111111111111111111111", "positions_angstrom": [[5.547, 4.393, 10.275], [2.27, 1.735, 8.47], [4.449, 5.534, 6.273], [8.019, 7.15, 5.28], [8.524, 3.012, 6.504], [0.396, 4.82, 10.607], [5.318, 6.712, 5.532], [0.569, 9.319, 8.72], [6.514, 10.289, 7.77], [2.601, 0.7, 9.691], [0.858, 7.564, 12.457], [5.943, 8.622, 9.92], [0.003, 1.004, 11.516], [1.57, 10.463, 13.568], [6.81, 8.898, 8.588], [9.123, 0.088, 11.636], [5.598, 1.404, 5.907], [8.335, 9.041, 9.202], [6.651, 0.181, 6.172], [6.735, 7.722, 7.478], [9.37, 0.597, 7.924], [1.372, 10.416, 15.177], [8.494, 4.187, 7.617], [1.124, 5.967, 8.396], [9.398, 8.479, 6.971], [2.342, 7.92, 7.249], [1.857, 1.486, 6.882], [9.696, 3.804, 10.231], [3.714, 1.18, 10.75], [2.384, 7.07, 12.8], [4.881, 3.988, 13.365], [7.057, 4.287, 8.318], [4.63, 5.377, 18.836], [2.818, 5.676, 6.178], [5.484, 4.293, 8.662], [8.058, 2.912, 14.746], [4.62, 2.615, 6.405], [8.17, 0.663, 5.735], [8.886, 5.684, 7.201], [6.219, 7.857, 11.322], [0.671, 7.369, 10.824], [0.914, 9.144, 12.868], [1.88, 10.378, 6.65], [10.337, 6.665, 13.289], [10.009, 2.482, 11.09], [1.269, 6.082, 10.01], [4.791, 5.529, 7.868], [3.515, 6.38, 11.889], [5.676, 0.229, 12.263], [1.972, 9.331, 7.884], [1.638, 6.504, 6.929], [6.385, 4.354, 12.72], [0.659, 1.207, 12.993], [6.783, 4.867, 11.235], [9.27, 1.555, 6.6], [6.573, 7.714, 5.858], [4.762, 7.43, 11.882], [0.367, 1.914, 6.323], [4.869, 4.063, 5.673], [4.495, 2.474, 12.929], [4.868, 2.918, 8.007], [9.285, 6.987, 6.319], [3.149, 9.836, 8.876], [8.292, 4.28, 10.947], [9.59, 3.572, 8.645], [6.321, 9.27, 5.386], [4.257, 1.023, 12.287], [9.541, 9.507, 8.227], [1.199, 0.517, 10.547], [3.066, 2.214, 6.085], [2.847, 6.034, 10.43], [0.346, 6.641, 5.927], [6.908, 1.519, 19.183], [8.477, 9.438, 20.589], [10.167, 5.651, 21.107], [3.202, 0.689, 23.183], [1.272, 0.314, 19.061], [8.452, 9.781, 22.704], [4.918, 4.386, 20.64], [6.7, 7.376, 24.717], [1.501, 9.489, 20.535], [8.562, 0.312, 19.09], [10.223, 0.405, 21.075], [10.216, 6.904, 19.487], [10.201, 5.937, 23.194], [3.198, 4.563, 24.668], [8.455, 3.272, 24.29], [6.492, 4.51, 17.03], [4.953, 8.524, 24.288], [6.668, 5.61, 21.026], [1.453, 7.053, 22.902], [4.95, 1.807, 22.897], [4.952, 7.055, 22.899], [3.2, 9.813, 24.651], [2.688, 5.535, 16.871], [8.412, 4.295, 20.54], [8.653, 5.558, 19.029], [3.511, 8.421, 20.314], [1.382, 8.059, 18.972], [3.853, 2.756, 17.633], [10.2, 7.375, 24.717], [3.202, 5.936, 23.194], [6.513, 3.184, 20.333], [1.438, 4.177, 20.578], [10.099, 1.53, 16.934], [10.325, 6.672, 16.595], [6.701, 5.939, 23.191], [5.058, 9.794, 20.57], [10.206, 2.122, 24.711], [10.274, 8.354, 20.952], [8.452, 8.527, 24.289], [3.202, 5.747, 21.017], [8.457, 4.531, 22.711], [1.456, 1.807, 22.892], [1.447, 9.778, 22.704], [6.848, 0.456, 21.059], [6.704, 9.819, 24.66], [3.305, 3.155, 20.544], [4.957, 9.78, 22.705], [10.206, 4.565, 24.668], [3.008, 6.817, 19.159], [3.202, 2.119, 24.717], [10.162, 3.131, 20.886], [8.998, 10.37, 14.696], [4.947, 4.529, 22.711], [4.951, 3.272, 24.292], [7.341, 7.608, 16.526], [6.702, 4.566, 24.662], [4.463, 4.376, 16.932], [10.195, 1.652, 19.429], [3.007, 1.574, 19.078], [3.321, 10.453, 17.659], [8.45, 7.056, 22.9], [10.204, 0.688, 23.184], [6.702, 2.125, 24.713], [1.452, 8.522, 24.288], [6.702, 0.69, 23.185], [3.204, 7.373, 24.72], [10.201, 9.817, 24.659], [8.453, 1.806, 22.897], [8.541, 2.858, 19.005], [3.094, 0.366, 21.016], [1.454, 3.271, 24.29], [1.452, 4.527, 22.709], [7.975, 3.324, 16.641], [4.69, 4.202, 14.918], [4.958, 1.074, 19.488], [4.164, 7.696, 17.568], [0.797, 4.472, 15.014], [1.359, 5.569, 19.154], [8.756, 7.314, 15.4], [6.916, 1.822, 17.12], [5.911, 9.487, 18.492], [3.891, 4.983, 12.557], [8.279, 5.605, 14.87], [6.754, 6.973, 18.8], [7.015, 6.461, 11.105], [10.187, 10.349, 16.224], [7.622, 10.48, 12.939], [1.333, 2.824, 19.023], [3.127, 0.2, 13.158], [6.641, 8.459, 20.684], [1.452, 6.116, 15.572], [8.721, 8.161, 18.984], [9.496, 4.225, 13.577], [7.25, 8.674, 12.358], [4.714, 9.433, 17.028]]}, "structure_after_r2SCAN": {"cell_angstrom": [10.5, 10.5, 30.0], "elements": "O O Si O O O O O O Si Si O Si Si Si O O O Si O O O Si O O O Si Si O O Si O O O Si O Si O O Si O O O O O Si O Si O Si Si O O Si Si Si O O O O O Si O O O O Si Si O O O O Hf Hf O Hf O O Hf O Hf O O Hf Hf O Hf O Hf O O O O O O Hf O O O O O Hf O Hf O O Hf Hf O O Hf O O O O O O O O O Hf O O O O Hf O O Hf Hf Hf O O Hf O Hf Hf O O O O O Hf O Te O O O O O Te O O O O La O Te Te O O O Te O La O Te", "tags": "10000100011111010100010000011110100100011101110110011100100100010010101011121212111122212122221111112211112121212221212212112212111122222222112211111111111111111111111", "positions_angstrom": [[5.579, 4.412, 10.258], [2.27, 1.735, 8.47], [4.449, 5.534, 6.273], [8.019, 7.15, 5.28], [8.524, 3.012, 6.504], [0.473, 4.761, 10.58], [5.318, 6.712, 5.532], [0.569, 9.319, 8.72], [6.514, 10.289, 7.77], [2.606, 0.693, 9.698], [0.885, 7.527, 12.414], [5.979, 8.608, 9.929], [0.005, 0.962, 11.524], [1.604, 10.367, 13.492], [6.81, 8.898, 8.588], [9.083, 0.159, 11.685], [5.598, 1.404, 5.907], [8.34, 9.043, 9.188], [6.651, 0.181, 6.172], [6.735, 7.722, 7.478], [9.37, 0.597, 7.924], [1.402, 10.126, 15.074], [8.494, 4.187, 7.617], [1.124, 5.967, 8.396], [9.398, 8.479, 6.971], [2.342, 7.92, 7.249], [1.857, 1.486, 6.882], [9.73, 3.791, 10.229], [3.74, 1.15, 10.718], [2.447, 7.139, 12.715], [4.848, 3.971, 13.213], [7.057, 4.287, 8.318], [4.824, 4.81, 18.531], [2.818, 5.676, 6.178], [5.484, 4.293, 8.662], [8.31, 2.302, 14.343], [4.62, 2.615, 6.405], [8.17, 0.663, 5.735], [8.886, 5.684, 7.201], [6.302, 7.862, 11.349], [0.638, 7.32, 10.79], [0.889, 9.134, 12.699], [1.88, 10.378, 6.65], [10.475, 6.558, 13.284], [10.075, 2.47, 11.085], [1.295, 6.066, 10.003], [4.791, 5.529, 7.868], [3.561, 6.409, 11.82], [5.724, 0.22, 12.263], [1.972, 9.331, 7.884], [1.638, 6.504, 6.929], [6.37, 4.339, 12.666], [0.691, 1.168, 12.997], [6.835, 4.873, 11.224], [9.27, 1.555, 6.6], [6.573, 7.714, 5.858], [4.842, 7.397, 11.875], [0.367, 1.914, 6.323], [4.869, 4.063, 5.673], [4.452, 2.455, 12.845], [4.868, 2.918, 8.007], [9.285, 6.987, 6.319], [3.149, 9.836, 8.876], [8.334, 4.255, 10.933], [9.59, 3.572, 8.645], [6.321, 9.27, 5.386], [4.308, 0.97, 12.255], [9.541, 9.507, 8.227], [1.196, 0.506, 10.533], [3.066, 2.214, 6.085], [2.882, 6.105, 10.349], [0.346, 6.641, 5.927], [7.049, 0.908, 18.801], [8.646, 8.861, 20.211], [10.288, 5.073, 20.723], [3.362, 0.1, 22.809], [1.377, -0.275, 18.604], [8.612, 9.191, 22.33], [5.077, 3.759, 20.31], [6.861, 6.786, 24.343], [1.634, 8.929, 20.144], [8.754, -0.265, 18.682], [10.4, -0.181, 20.685], [10.366, 6.317, 19.087], [10.362, 5.347, 22.82], [3.358, 3.973, 24.294], [8.615, 2.682, 23.916], [6.614, 3.776, 16.679], [5.113, 7.934, 23.914], [6.834, 5.012, 20.657], [1.613, 6.463, 22.528], [5.11, 1.218, 22.523], [5.112, 6.465, 22.525], [3.36, 9.224, 24.277], [2.843, 5.162, 16.766], [8.552, 3.738, 20.172], [8.789, 4.979, 18.642], [3.699, 7.858, 19.955], [1.566, 7.48, 18.599], [3.938, 2.19, 17.181], [10.36, 6.785, 24.343], [3.362, 5.346, 22.82], [6.666, 2.588, 19.946], [1.592, 3.592, 20.235], [10.179, 1.11, 16.662], [10.496, 6.157, 16.479], [6.861, 5.35, 22.817], [5.195, 9.248, 20.216], [10.366, 1.533, 24.336], [10.433, 7.771, 20.55], [8.612, 7.937, 23.915], [3.369, 5.15, 20.659], [8.617, 3.942, 22.337], [1.616, 1.217, 22.518], [1.607, 9.189, 22.33], [7.028, -0.114, 20.649], [6.864, 9.229, 24.286], [3.463, 2.568, 20.141], [5.117, 9.19, 22.331], [10.367, 3.975, 24.294], [3.173, 6.24, 18.841], [3.362, 1.53, 24.343], [10.288, 2.558, 20.513], [9.066, 9.815, 14.551], [5.107, 3.939, 22.337], [5.111, 2.682, 23.918], [7.301, 6.99, 16.193], [6.862, 3.976, 24.288], [4.591, 3.879, 16.7], [10.34, 1.113, 19.074], [3.153, 0.995, 18.654], [3.534, 9.829, 17.305], [8.61, 6.466, 22.526], [10.364, 0.098, 22.81], [6.862, 1.536, 24.339], [1.612, 7.933, 23.914], [6.862, 0.1, 22.811], [3.364, 6.783, 24.346], [10.361, 9.227, 24.285], [8.613, 1.217, 22.523], [8.66, 2.3, 18.585], [3.22, -0.207, 20.605], [1.615, 2.682, 23.916], [1.612, 3.938, 22.335], [8.144, 2.697, 16.319], [4.648, 4.243, 14.745], [5.093, 0.548, 19.126], [4.472, 7.149, 17.3], [1.226, 4.261, 14.714], [1.513, 4.993, 18.852], [8.871, 6.828, 15.273], [7.142, 1.148, 16.687], [6.156, 9.034, 18.143], [3.851, 4.958, 12.405], [8.536, 5.107, 14.693], [6.876, 6.414, 18.535], [7.087, 6.458, 11.063], [10.27, 9.884, 16.116], [7.7, 10.445, 13.118], [1.487, 2.244, 18.671], [3.146, 0.136, 13.088], [6.794, 7.903, 20.336], [1.686, 5.874, 15.488], [8.872, 7.601, 18.589], [9.875, 3.788, 13.496], [7.296, 8.65, 12.402], [4.968, 8.861, 16.691]]}, "run_times": ["melt and quench of 2 cells with the learned potential PET-MAD, 64 runs (167 atoms): 2,096 to 5,328 s each on 4 vCPUs (AMD EPYC, Intel Xeon).", "r²SCAN relaxation, 128 runs (167 atoms): 142 to 1,165 s each on 16 vCPUs (AMD EPYC, Intel Xeon).", "HSE06 single point, 4 runs (167 atoms): 651 to 1,505 s each on 16 vCPUs (AMD EPYC, Intel Xeon)."]}